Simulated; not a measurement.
{"formula": "Mg2Ge", "space_group": "Fm-3m", "property": "refractive index and optical absorption", "method": {"name": "r²SCAN by independent particles, moved to HSE06's gap, without excitons, local fields, phonons or spin–orbit coupling", "program": "dft", "known_error": "In our tests on 54 crystals with direct gaps over 1.2 eV, it missed the refractive index measured below the gap by 3% on average, while Abbe numbers were about a quarter too high, and absorption near the edge was often only half the measured."}, "caution": "Some of these results are doubtful; see the notes after them.", "structure": {"cell": {"a": 6.367}, "sites": [["Mg", "8c", 0.25, 0.25, 0.25], ["Ge", "4a", 0, 0, 0]], "relaxed_in": "r²SCAN", "starting_structure": "a measured one from the Crystallography Open Database"}, "values": {"refractive_index_at_long_wavelengths": 3.62, "electronic_permittivity": 13.1, "refractive_index_at_589_nm": 4.75, "abbe_number": null, "onset_of_direct_absorption_at_1_per_μm_eV": 1.84, "onset_above_band_gap_eV": 1.33, "onset_of_direct_absorption_at_10_per_μm_eV": 2.4, "direct_absorption_at_589_nm_per_μm": 2.4, "efficiency_of_an_ideal_solar_cell_0.5_μm_thick_by_direct_absorption_percent": 3.7}, "measured": ["Measured: electronic permittivity 13.9.", "Measured: refractive index 3.9 (at 550 nm, approximate value).", "Measured: refractive index 3.73."], "ground_state": {"method": "r²SCAN", "program": "dft", "energy_above_hull_meV_per_atom": 0, "magnetic_order": "none"}, "notes_on_the_results": {"notes": ["Every transition is moved up by 0.08 eV, which makes the least direct gap 1.75 eV, as in HSE06. The band gap in HSE06 is 0.51 eV, and without phonons nothing is absorbed between the two.", "The transition across r²SCAN's least direct gap, at Γ, is allowed: its Kane energy 2|p|²/m is 15 eV, as a mean over polarisations. That is summed over the 3 transitions within about 0.03 eV of the lowest.", "Up to 9 eV, the mean ε₂, smoothed, has a peak of 54 at 3.3 eV.", "Light of 589 nm lies above the direct gap, so the index there is the real part of a complex one, which we haven't tested and which can change fast with the wavelength. The index rises by 1.0759 from 656 to 486 nm, for an Abbe number of 3.5, which doesn't count, since the crystal absorbs at or near those wavelengths.", "Sunlight (AM1.5G) offers 66.4 mA/cm² above the band gap of 0.51 eV, of which a film 500 nm thick on a mirror, with no reflection at its front, absorbs 18.3. With only the radiative loss of a perfect absorber with that gap, a film's efficiency would be 3.7%. That counts only direct absorption. With so indirect a gap a real film also absorbs with a phonon's help, as silicon does, and could be far more efficient.", "Spin–orbit coupling, which is left out, narrows the band gap by 0.07 eV, and may move the onsets by as much.", "The onsets share the error of HSE06's gap. In our tests on 27 semiconductors to which it gave under 1 eV, HSE06 missed the measured gap by 0.2 eV on average.", "The remaining notes are on the crystal's structure and ground state.", "In r²SCAN, a gap as narrow as this crystal's is often half the real one, or less."]}, "run_times": {"this_property": ["HSE06 single point with band energies (3 atoms, 6×6×6 k-mesh, bands at 1 k-point): 8 s on 16 vCPUs (Intel Xeon).", "r²SCAN single point with independent-particle optics, 2 runs (3 atoms, 8×8×8 k-mesh): 3 s (1 k-point for the optics, 6 empty bands) and 6 s (14 empty bands) on 4 vCPUs (Intel Xeon).", "Together these used 2.7 vCPU-minutes."]}}